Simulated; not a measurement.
{"formula": "SrPt2CuGa", "space_group": "I-4m2", "property": "plasma frequency and Fermi velocity", "method": {"name": "r²SCAN", "program": "Our DFT code and BoltzTraP2 26.3.1", "known_error": "In our tests on 28 metals, its plasma frequencies missed the measured ones by 13% in the median and were mostly too high, most of all in the magnets Fe and FeSn, at 1.7 and 2.6 times the measured."}, "notes": ["BoltzTraP2 interpolated the bands from 187 irreducible k-points. The sums over the Fermi surface are at 300 K, without spin–orbit coupling. The plasma frequency is Drude's, unscreened. All electrons are taken to have one mean free path λ, which isn't calculated. Correlations that make electrons heavier are left out."], "values": {"plasma_frequency_eV": 4.38, "rms_fermi_velocity_1e5_m_per_s": 5.89, "resistivity_times_mean_free_path_1e-16_ohm_m2": 16.7, "lowest_plasma_frequency_eV": 3.51, "highest_plasma_frequency_eV": 4.75, "resistivity_times_mean_free_path_along_best_axis_1e-16_ohm_m2": 14.3, "resistivity_times_mean_free_path_along_worst_axis_1e-16_ohm_m2": 25.6}, "structure": {"cell": {"a": 4.212, "c": 10.918}, "sites": [["Sr", "2a", 0, 0, 0], ["Pt", "4e", 0, 0, 0.3796], ["Cu", "2c", 0, 0.5, 0.25], ["Ga", "2d", 0, 0.5, 0.75]], "relaxed_in": "r²SCAN", "starting_structure": "a calculated one from the Alexandria database"}, "ground_state": {"method": "r²SCAN", "program": "our DFT code", "energy_above_hull_meV_per_atom": 81, "magnetic_order": "none"}, "repeats": [{"of": "a sum over the Fermi surface", "report": ["Fermi surface at 300 K, on the structure that our DFT code relaxed, by BoltzTraP2 on VASP's bands in r²SCAN without spin–orbit coupling.", "The plasma frequency is 4.74 eV in the ab plane and 3.50 along c, with a root mean square of 4.37. The root-mean-square velocity is 5.88 × 10⁵ m/s. On its own k-mesh and at 300 K, this sum has 0.41 states per eV and atom at the Fermi level.", "With one mean free path for all electrons, the resistivity times that path is 14.3 × 10⁻¹⁶ Ω m² in the ab plane and 25.7 along c, with a harmonic mean of 16.8.", "Each run chooses its own uniform k-mesh, which here has 2,048 points, so part of any difference from another run may be the mesh's."], "run_times": {"this_calculation": ["BoltzTraP2, band interpolation and Boltzmann transport, 2 runs (5 atoms, 4 bands): 7 s (89 irreducible k-points) and 7 s (187 irreducible k-points) on 4 vCPUs (AMD EPYC)."]}}], "notes_on_the_results": {"notes": ["The plasma frequency is 4.75 eV in the ab plane and 3.51 along c, with a root mean square of 4.38. On their own k-mesh, these sums have 0.41 states per eV and atom at the Fermi level.", "The resistivity times λ is 14.3 × 10⁻¹⁶ Ω m² in the ab plane and 25.6 along c, with a harmonic mean of 16.7."]}, "run_times": {"this_property": ["Our DFT code, r²SCAN single point with band energies, 3 runs (5 atoms, 512 k-points): from 25 s (bands at 89 k-points) to 37 s (bands at 320 k-points) on 4 vCPUs (Intel Xeon), summing to 96 s.", "BoltzTraP2, band interpolation and Boltzmann transport, 2 runs (5 atoms, 4 bands): 8 s (89 irreducible k-points) and 9 s (187 irreducible k-points) on 4 vCPUs (AMD EPYC).", "Together these used 7.5 vCPU-minutes."]}}